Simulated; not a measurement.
{"formula": "Ca2PdH6", "space_group": "I4/mmm", "property": "plasma frequency and Fermi velocity", "method": {"name": "r²SCAN", "program": "The DFT code and BoltzTraP2 26.3.1", "known_error": "In our tests on 28 metals, its plasma frequencies missed the measured ones by 13% in the median and were mostly too high, most of all in the magnets Fe and FeSn, at 1.7 and 2.6 times the measured."}, "notes": ["BoltzTraP2 interpolated the bands from 525 irreducible k-points. The sums over the Fermi surface are at 300 K, without spin–orbit coupling. The plasma frequency is Drude's, unscreened. All electrons are taken to have one mean free path λ, which isn't calculated. Correlations that make electrons heavier are left out."], "structure": {"cell": {"a": 3.672, "c": 13.272}, "sites": [["Ca", "4e", 0, 0, 0.3486], ["Pd", "2a", 0, 0, 0], ["H", "4c", 0, 0.5, 0], ["H", "4d", 0, 0.5, 0.25], ["H", "4e", 0, 0, 0.1255]], "relaxed_in": "r²SCAN", "starting_structure": "a calculated one, made by putting other elements into a structure from the Materials Project or the Crystallography Open Database and relaxing it with the learned potential PET-OMat"}, "values": {"plasma_frequency_eV": 4.55, "rms_fermi_velocity_1e5_m_per_s": 10.9, "resistivity_times_mean_free_path_1e-16_ohm_m2": 26.0, "lowest_plasma_frequency_eV": 0.73, "highest_plasma_frequency_eV": 5.55, "resistivity_times_mean_free_path_along_best_axis_1e-16_ohm_m2": 17.5, "resistivity_times_mean_free_path_along_worst_axis_1e-16_ohm_m2": 804}, "ground_state": {"method": "r²SCAN", "program": "dft", "energy_above_hull_meV_per_atom": 0, "magnetic_order": "none"}, "notes_on_the_results": {"notes": ["The plasma frequency is 5.55 eV in the ab plane and 0.73 along c, with a root mean square of 4.55. On their own k-mesh, these sums have 0.067 states per eV and atom at the Fermi level.", "The resistivity times λ is 17.5 × 10⁻¹⁶ Ω m² in the ab plane and 804 along c, with a harmonic mean of 26.0."]}, "run_times": {"this_property": ["r²SCAN single point with band energies, 2 runs (9 atoms, 512 k-points): 5 s (bands at 87 k-points) and 7 s (bands at 212 k-points) on 4 vCPUs (AMD EPYC).", "r²SCAN single point with band energies, 3 runs (9 atoms, 512 k-points): from 5 s to 6 s (both of those: bands at 320 k-points) on 16 vCPUs, summing to 16 s.", "BoltzTraP2, band interpolation and Boltzmann transport, 3 runs (9 atoms, 2 bands): from 6 s (87 irreducible k-points) to 7 s (525 irreducible k-points) on 4 vCPUs (AMD EPYC), summing to 19 s.", "Together these used 6.3 vCPU-minutes."]}}